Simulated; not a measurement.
{"formula": "ZrPd6Si4", "space_group": "P-6m2", "property": "orbital make-up of the electronic states", "method": {"name": "r²SCAN, with Löwdin's projections of the states", "program": "our DFT code", "known_error": "In our tests on 61 crystals, our DFT code and VASP agreed within 0.05 eV on a centre and 1 point on a share nine times in ten, but another choice of orbitals often changes a share by 10 to 60% of itself, and typically moves a centre by 0.1 eV, or by 0.3 for an early metal's d and 0.7 for a metal's p."}, "notes": ["Our DFT code projects the states on free atoms' orbitals, made orthogonal by Löwdin's method, and our own script averages over energy, so counts and shares are approximate.", "A shell's centre is the mean energy of the middle 80% of its filled states, over all its element's atoms, and its marks are the means around their 10% and 90% points. Its count includes its share of the bonds, so a formally empty shell has one too.", "Energies are from the Fermi level, and states are counted down to −12 eV, or −17 for Zr 4d and Si 3p. A shell may have gaps between its marks, so its centre is a mean and needn't be a level. Weight in a distant band can pull a mark far out, and the centre too.", "Densities of states are of both spins, and are converged to about 5%, except beside narrow peaks and in dips. Those at the Fermi level are averaged over about 0.1 eV, so beside a steep edge they take in its tail.", "The rest of the states lies in shells that aren't named, such as most elements' outer s, or in no orbital, as between the atoms. Most metals' empty p shells aren't projected on, so their neighbours' counts and shares take in part of that weight."], "structure": {"cell": {"a": 7.123, "c": 3.735}, "sites": [["Zr", "1a", 0, 0, 0], ["Pd", "3j", 0.5345, 0.4655, 0], ["Pd", "3k", 0.1955, 0.8045, 0.5], ["Si", "1c", "1/3", "2/3", 0], ["Si", "3k", 0.8127, 0.1873, 0.5]], "relaxed_in": "r²SCAN", "starting_structure": "a calculated one from the Alexandria database"}, "values": {"filled_shells": {"Zr 4d": {"electrons_per_atom": 3.0, "centre_eV": -2.42, "lower_mark_eV": -6.6, "upper_mark_eV": -0.2}, "Pd 4d": {"electrons_per_atom": 9.3, "centre_eV": -4.2, "lower_mark_eV": -6.3, "upper_mark_eV": -2.2}, "Si 3p": {"electrons_per_atom": 2.8, "centre_eV": -4.35, "lower_mark_eV": -7.0, "upper_mark_eV": -0.9}}, "states_at_the_fermi_level_per_eV_per_atom": 0.47, "mean_states_per_eV_per_atom_in_ranges_from_the_fermi_level": {"−1.5 to 0 eV": 0.4, "−0.3 to 0 eV": 0.4, "0 to 0.3 eV": 0.35, "0 to 1.5 eV": 0.4}, "shares_at_the_fermi_level_percent": {"Pd 4d": 32, "Zr 4d": 30, "Si 3p": 28, "the rest": 9}, "states_at_the_fermi_level_per_eV_per_atom_of_its_element": {"Zr 4d": 1.58, "Pd 4d": 0.28, "Si 3p": 0.37}}, "ground_state": {"method": "r²SCAN", "program": "our DFT code", "energy_above_hull_meV_per_atom": 33, "magnetic_order": "none"}, "notes_on_the_results": {"notes": ["Within 1.5 eV of the Fermi level the density of states, per eV and atom and averaged over about 0.1 eV, is highest (0.73) at +1.40 eV. Within 1.5 eV of the Fermi level it is lowest (0.21) at +0.90 eV."]}, "run_times": {"this_property": ["Our DFT code, r²SCAN single point with density of states (11 atoms, 360 k-points, 2,178-point k-mesh for the density of states): 26 s on 16 vCPUs (AMD EPYC)."]}}